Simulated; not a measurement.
{"formula": "HgCd4O5", "space_group": "C2/m", "property": "lattice thermal conductivity", "of": {"temperature_K": 300}, "method": {"name": "the phonons' Boltzmann equation with three-phonon, four-phonon and isotope scattering but none by electrons, and wave-like tunnelling between branches, on forces from r²SCAN", "program": "The DFT code, phono3py 4.13 and FourPhonon 1.3, with our own scripts for the force constants", "known_error": "In our tests near 300 K, some in PBEsol, crystals that were too anharmonic for this method or had imaginary modes came out at 0.3 to 4 times the measured value."}, "notes": ["Hg and Cd are ordered here on sites with like surroundings, over which a real sample may mix them at random. The conductivity is the ordered model's. Scattering by disorder is left out, so the disordered alloy's may be several times lower, above all where it mixes unlike masses.", "In r²SCAN the crystal has no gap, or one of under 0.1 eV. Heat that electrons carry, which is most of a good metal's, is left out, and so is their scattering of phonons. In our test, InAs, InSb and black phosphorus, whose calculated gaps are under 0.1 eV, came within 13% of their measured conductivities. Cu, TiC and θ-TaN came within 15% of the lattice's part in published calculations that have that scattering, but W was 4 times as high. Al was about 2 to 3.5 times as high as published even without it. TiN, HfN, TaC and NbC, which were checked for their high values, were 4 to 9 times as high as published lattice parts.", "An element's sites are numbered in the order in which the structure lists them.", "The supercells' electrons are smeared by 0.2 eV, which weakens any anomaly that comes from the Fermi surface.", "Wavevectors q are in the reciprocal axes of the conventional cell.", "The values leave out spin–orbit coupling."], "caution": "Some of these results are doubtful; see the notes after them.", "values": {"conductivity_W_per_m_K": null}, "structure": {"cell": {"a": 11.124, "b": 3.349, "c": 8.218, "beta": 119.73}, "sites": [["Hg", "2a", 0, 0, 0], ["Cd", "4i", 0.2022, 0, 0.7983], ["Cd", "4i", 0.4023, 0, 0.6011], ["O", "2c", 0, 0, 0.5], ["O", "4i", 0.2018, 0, 0.3059], ["O", "4i", 0.3947, 0, 0.1059]], "relaxed_in": "r²SCAN", "starting_structure": "a calculated one from the Alexandria database"}, "ground_state": {"method": "r²SCAN", "program": "dft", "energy_above_hull_meV_per_atom": 47, "magnetic_order": "none"}, "notes_on_the_results": {"notes": ["The conductivity isn't settled, since at 300 K the calculated widths of its phonons are on average 8.3% of their frequencies, and we trust this perturbation theory only up to 8%. The fitted force constants give no imaginary phonon.", "The solution itself came to 3.54 W/(m K), as a mean over directions. That and the figures below may be far off, and count as no values. In our tests, crystals that were too anharmonic mostly came out at 0.4 to 0.9 times their measured conductivities, but CuI at 4 times. The force constants were fitted to the forces in 142 randomly displaced supercells, without the long-range forces of Born charges, which need a gap.", "By direction, the solution came to 3.49 W/(m K) along a, 4.22 along b and 3.23 along c, and its principal values are 2.87, 3.54 and 4.22. The lowest lies 17° from the normal to a and b.", "The heat capacity is 2.81 MJ/(m³ K). In displacements as large as classical thermal motion's, the cubic forces are 23% of the harmonic ones. The strongest bonds set that figure, which says little of a loosely held atom. Over all the modes, most of which carry little heat, the phonons' widths are on average 8.3% of their frequencies. Four-phonon collisions make 12% of the scattering of those that carry the heat.", "Half of the heat is carried by phonons below 46 cm⁻¹, and nine tenths below 214, in a spectrum that reaches 444. Half is carried by free paths of over 18 nm, in modes that hold 0.89% of the heat capacity. Half is carried by phonons that are faster than 2.1 km/s, and half by those that live longer than 8.5 ps. These medians follow whichever modes still carry the heat, so more scattering can raise them.", "By frequency, in steps of 50 cm⁻¹ from zero, the shares of the heat are 53, 21, 11, 5, 3 and 4%, with 3% above 300. By branch, counted from the lowest at each wavevector, the first 6 carry 14, 38, 14, 3, 2 and 1%, and the other 24 together 27%.", "These are the 8 modes with the largest shares of the heat on this mesh of 1,050 wavevectors, each with its number of equivalent wavevectors, its frequency, speed and lifetime, and their joint share: branch 2 at q = (0, 1/15, 0), ×2, 15 cm⁻¹, 2.2 km/s, 270 ps, 5.2%; branch 2 at q = (1/5, 1/15, −1/7), ×4, 21 cm⁻¹, 2.2 km/s, 130 ps, 3.9%; branch 2 at q = (1/5, 0, −1/7), ×2, 16 cm⁻¹, 2.3 km/s, 200 ps, 3.7%; branch 1 at q = (1/5, 1/15, −1/7), ×4, 21 cm⁻¹, 2.1 km/s, 77 ps, 2.2%; branch 3 at q = (0, 1/15, 0), ×2, 31 cm⁻¹, 4.5 km/s, 21 ps, 1.6%; branch 3 at q = (1/5, 0, 0), ×2, 32 cm⁻¹, 4.6 km/s, 20 ps, 1.5%; branch 3 at q = (0, 1/15, 1/7), ×4, 43 cm⁻¹, 4.3 km/s, 13 ps, 1.5%; branch 2 at q = (1/5, 2/15, −1/7), ×4, 33 cm⁻¹, 2.1 km/s, 69 ps, 1.4%. The modes nearest Γ also stand for the longer waves that the mesh misses, so their shares, and those of the lowest frequencies, depend on the mesh.", "It would be 12% higher without four-phonon scattering, the same with one isotope of each element, and the same by relaxation times. Tunnelling between modes gives 17% of it, or 0.60 W/(m K), which is left out of the shares of the heat above. Our own correction for the longest sound waves, which phono3py's mesh samples poorly, gives 10% of the conductivity. In grains of 100 nm, whose walls scatter every phonon, it is 2.66 W/(m K), or 75% as much. That includes 0.60 W/(m K) of tunnelling, which was calculated again with the walls' scattering added to the modes' widths. Of the heat in those grains, tunnelling aside, half is carried below 66 cm⁻¹ and nine tenths below 257, and the lowest three branches carry 53%. With tunnelling, the conductivity within such a grain is 2.55 W/(m K) along a, 3.08 along b and 2.44 along c. Tunnelling isn't calculated again for the mean values without four-phonon scattering and with one isotope of each element, but is held at 0.60 W/(m K).", "By the fitted force constants, the lowest optical mode at Γ is 67 cm⁻¹, moving the atoms mostly along b, with 67% of its kinetic energy on Hg and 29% on Cd (26% on Cd2); and the lowest mode of the waves that double the cell, at q = (0, 0, 1/2), is 45 cm⁻¹, moving the atoms mostly along b, with 70% of its kinetic energy on Hg and 25% on Cd (22% on Cd1). A mode can be low because its atoms are heavy, so these shares needn't show which atom is held most loosely.", "At 300 K its phonons are strongly damped. Heat then also shifts their frequencies, which is left out, and can change the value by a third or more.", "A separate calculation of its harmonic spectrum, by frozen waves, found no imaginary mode at its own wavevectors.", "The remaining notes are on the crystal's structure and ground state.", "The ground state's bands, in r²SCAN, touch or overlap only slightly, and that functional can close a real gap.", "Spin–orbit coupling takes the ground state's density of states at the Fermi level from 0.05 to 0.03 per eV per atom."]}, "run_times": {"this_property": ["Drawing of randomly displaced supercells: 1 s on 4 vCPUs (AMD EPYC).", "r²SCAN single point, 146 runs: from 13 s (30 atoms, 45 k-points) to 63 s (50 atoms, 80 k-points) on 16 vCPUs (AMD EPYC), summing to 70 min.", "phono3py and FourPhonon, phonon Boltzmann transport with three-phonon scattering and randomly sampled four-phonon processes, after a fit of force constants to given forces (10 atoms, 1,050 three-phonon q-points): 6.3 min on 16 vCPUs (AMD EPYC).", "Together these used 20 vCPU-hours."]}}